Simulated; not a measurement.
{"formula": "Tl2CaInCl5", "space_group": "Cmc2_1", "property": "electric field gradients and quadrupole couplings", "method": {"name": "r²SCAN+rVV10", "program": "dft", "known_error": "In our tests on 74 crystals, 83 quadrupole couplings of various elements lay typically 10% from the measured ones, and within 25% four times in five, though small ones can be far off."}, "notes": ["The gradients are for atoms at rest. Vzz is the tensor's principal value of largest size. A coupling is the size of eQVzz/h, for the isotope's tabulated quadrupole moment Q (Stone, IAEA, INDC(NDS)-0833, 2021). A site's number counts its element's sites in the structure's order.", "Spin–orbit coupling is left out, which can move the gradients at and beside Tl and In. In our tests it moved some heavy elements' by next to nothing, and Bi's in Bi₂Se₃ by over half.", "We haven't compared a gradient at Tl1 and Tl2 with measurement, so the known error doesn't cover it.", "The remaining notes are on the crystal's structure and ground state.", "Without spin–orbit coupling, the gap in r²SCAN+rVV10 of a halide of Tl or Pb is typically about 10% too narrow."], "caution": "Some of these results are doubtful; see the notes after them.", "values": {"sites": {"Tl1": {"Vzz_1e21_V_per_m2": -7.92, "asymmetry": 0.68}, "Tl2": {"Vzz_1e21_V_per_m2": 5.91, "asymmetry": 0.9}, "Ca": {"Vzz_1e21_V_per_m2": -0.87, "asymmetry": 0.96, "isotope": "43Ca", "quadrupole_coupling_size_MHz": 0.861, "highest_NQR_line_MHz": 0.166}, "In": {"Vzz_1e21_V_per_m2": 4.53, "asymmetry": 0.87, "isotope": "115In", "quadrupole_coupling_size_MHz": 84.6, "highest_NQR_line_MHz": 13.2}, "Cl1": {"Vzz_1e21_V_per_m2": 1.71, "asymmetry": 0.98, "isotope": "35Cl", "quadrupole_coupling_size_MHz": 3.38, "highest_NQR_line_MHz": 1.94}, "Cl2": {"Vzz_1e21_V_per_m2": 1.49, "asymmetry": 0.77, "Vzz_axis": "along a", "isotope": "35Cl", "quadrupole_coupling_size_MHz": 2.95, "highest_NQR_line_MHz": 1.61}, "Cl3": {"Vzz_1e21_V_per_m2": -1.98, "asymmetry": 0.09, "Vzz_axis": "at 76° to its shortest bond (to Ca)", "isotope": "35Cl", "quadrupole_coupling_size_MHz": 3.9, "highest_NQR_line_MHz": 1.95}, "Cl4": {"Vzz_1e21_V_per_m2": 4.21, "asymmetry": 0.51, "Vzz_axis": "towards a neighbouring In", "isotope": "35Cl", "quadrupole_coupling_size_MHz": 8.31, "highest_NQR_line_MHz": 4.33}, "Cl5": {"Vzz_1e21_V_per_m2": -1.74, "asymmetry": 0.38, "Vzz_axis": "at 86° to its shortest bond (to Tl)", "isotope": "35Cl", "quadrupole_coupling_size_MHz": 3.43, "highest_NQR_line_MHz": 1.76}}}, "structure": {"cell": {"a": 4.057, "b": 17.555, "c": 16.504}, "sites": [["Tl", "4a", 0, 0.0323, 0], ["Tl", "4a", 0, 0.1749, 0.4119], ["Ca", "4a", 0, 0.2765, 0.6323], ["In", "4a", 0, 0.4323, 0.2327], ["Cl", "4a", 0, 0.1195, 0.6089], ["Cl", "4a", 0, 0.2128, 0.02], ["Cl", "4a", 0, 0.2427, 0.2391], ["Cl", "4a", 0, 0.4315, 0.6397], ["Cl", "4a", 0, 0.4463, 0.8844]], "relaxed_in": "r²SCAN+rVV10", "starting_structure": "a calculated one from the Alexandria database"}, "ground_state": {"method": "r²SCAN+rVV10", "program": "dft", "energy_above_hull_meV_per_atom": 84, "magnetic_order": "none"}, "notes_on_the_results": {"notes": ["By Löwdin's projections, Cl3's p orbital along the axis of Vzz holds 1.86 electrons, and the two across it 1.83 each on average; Cl4's p orbital along the axis of Vzz holds 1.77 electrons, and the two across it 1.85 each on average; Cl5's p orbital along the axis of Vzz holds 1.85 electrons, and the two across it 1.80 each on average. These counts move charge from anions to cations, so they compare only between sites with like neighbours, and to about 0.03 electron. In our tests an imbalance of under 0.2 electron followed the gradient poorly.", "Where the asymmetry is near 1, Vzz's sign and axis say little."]}, "run_times": {"this_property": ["r²SCAN+rVV10 single point with electric field gradients (18 atoms, 80 k-points): 25 s on 16 vCPUs (Intel Xeon).", "r²SCAN+rVV10 single point (18 atoms, 80 k-points): 62 s on 16 vCPUs (Intel Xeon).", "Together these used 23 vCPU-minutes."]}}